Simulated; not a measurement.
{"formula": "NiCoTe2", "space_group": "Ibam", "property": "magnetocrystalline anisotropy and orbital moments", "method": {"name": "r²SCAN with spin–orbit coupling, in the projected form, by second variation, summed by tetrahedra", "program": "dft", "known_error": "On 20 ferromagnetic metals in our tests, given their measured structures and orders, it had the measured easy direction for 16 and the anisotropy constant within a factor of two for 10, but another order can reverse its sign. r²SCAN has no unique form for spins that can tilt. On 60 random magnets with small cells, in the DFT code but with smearing, older PAW data and coarser k-meshes, the spin–orbit part in its multicollinear form, which we trust less, differed from the projected form's by a median of 21%, and had the other sign for 6. In the projected form, second variation came within 10% of self-consistent runs for 56 of the 58 of those that had both."}, "notes": ["The anisotropy is for 0 K, and includes the dipolar energy. We haven't tested the orbital moments against measurements.", "The remaining notes are on the crystal's structure and ground state.", "r²SCAN+rVV10 can give a metal moments that are too large, or that the real one lacks, and can choose the wrong order.", "r²SCAN puts the magnetic metals Cr, Fe and Co too low in energy beside many of their compounds, so this crystal's energy above the hull may be too high."], "caution": "The crystal's structure or ground state is in some doubt; see the notes after the results.", "values": {"anisotropy_constant_MJ_per_m3": 0.8, "anisotropy_energy_meV_per_magnetic_atom": 0.43, "easy_axis": "c", "hard_axis": "b", "direction_is_clear_of_the_k_point_error": true, "orbital_moments_μB": {"spins along c": {"Ni": 0.028, "Co": 0.119, "Te": -0.007}, "spins along a": {"Ni": 0.041, "Co": 0.108, "Te": -0.006}}}, "structure": {"cell": {"a": 5.351, "b": 12.343, "c": 5.203}, "sites": [["Ni", "4a", 0, 0, 0.25], ["Co", "4b", 0.5, 0, 0.25], ["Te", "8j", 0.2521, 0.3633, 0]], "relaxed_in": "r²SCAN+rVV10", "starting_structure": "a calculated one from the Alexandria database"}, "ground_state": {"method": "r²SCAN+rVV10", "program": "dft", "energy_above_hull_meV_per_atom": 113, "magnetic_order": "antiferromagnetic"}, "notes_on_the_results": {"notes": ["In the calculated order, spins are parallel out to 5.95 Å, and opposed in all of the Co–Co pairs at 6.73 Å and in all at 7.21 Å. The real crystal's pattern can be another.", "Spin–orbit coupling is added to the collinear state by second variation. In r²SCAN the spin moments within atomic spheres are Ni ±0.42, Co ±1.80, Te ±0.04 μB. The magnetic atoms are taken to be those of Co.", "The easiest direction is c. Spins along a cost 0.43 meV per magnetic atom more, and along b, the hardest, 0.63. The barrier between the first two is K = 0.80 MJ/m³, to within about 0.05 from the k-points and how they are summed.", "In meV per magnetic atom, the energy along a less that along c is made of +0.45 from spin–orbit coupling in second variation with smearing, −0.04 from removing the smearing and +0.02 from the dipolar fields between the atoms (without a sample's shape). Half the change in each element's spin–orbit energy is Ni −0.20, Co +0.36, Te +0.20. That splits what two elements cause together equally between them, and would add up to the first part if second order were exact.", "Orbital moments are means over a site's atoms, projected on orthogonalised (Löwdin) atomic orbitals, in second variation, and positive where parallel to the atom's spin.", "The dipolar part is summed over the spin density of the run without spin–orbit coupling. It leaves out each atom's field on itself, taking an atom to be all the points that lie nearest to it.", "In its projected form, r²SCAN sees the spin density only along the direction that is being tested, so a tilt of the spins away from that direction has no exchange field.", "The finest k-mesh has 3,969 points. The directions' energies are summed on it by tetrahedra, which have no smearing but converge more slowly with the k-mesh. The density, the spin and orbital moments and the elements' shares have a Gaussian smearing of 0.1 eV. The PAW data and the cutoff, of 561 eV, are the defaults of the DFT code.", "The remaining notes are on the crystal's structure and ground state.", "Another structure of this formula, one from the Materials Project in space group P-3m1, lies 10 meV per atom below the crystal.", "Against the structure on which the magnetic orders were first compared, the lowest one's relaxation strains the crystal by up to 3.0%."]}, "run_times": {"this_property": ["r²SCAN single point (16 atoms, 147 k-points, spin-polarised): 57 s on 8 vCPUs (Intel Xeon).", "NumPy and SciPy, dipolar sum over the spin density: 10 s on 8 vCPUs (Intel Xeon).", "r²SCAN single point with force-theorem magnetic anisotropy, continued from the converged state, 2 runs (16 atoms, 147 k-points, spin-polarised): 16 min (1,176-point k-mesh for the non-self-consistent bands) and 50 min (3,969-point k-mesh for the non-self-consistent bands) on 8 vCPUs (Intel Xeon).", "Together these used 9.0 vCPU-hours."]}}